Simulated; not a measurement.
{"formula": "CaSnSiO5", "space_group": "C2/c", "property": "relaxed structure and ground state", "method": {"name": "PBEsol", "program": "dft", "in_general": "The crystal is relaxed with density functional theory in a plane-wave PAW code, using PBEsol, a GGA functional, with spin. DFT starts from a learned potential's guess (PET-MAD or PET-OMat) where that lies near the starting structure, and from the starting structure too where the guess goes far. A few collinear magnetic orders are tried wherever a moment survives, and the relaxation keeps the starting symmetry unless such an order lowers it. All this is at 0 K, for perfectly ordered crystals, without zero-point energy, spin–orbit coupling, a Hubbard U or long-range dispersion forces."}, "structure": {"cell": {"a": 6.691, "b": 8.906, "c": 7.169, "beta": 113.46}, "sites": [["Ca", "4e", 0, 0.338, 0.25], ["Sn", "4a", 0, 0, 0], ["Si", "4e", 0, 0.6815, 0.25], ["O", "4e", 0, 0.0899, 0.25], ["O", "8f", 0.1118, 0.2129, 0.6286], ["O", "8f", 0.1741, 0.4342, 0.9141]], "relaxed_in": "PBEsol", "starting_structure": "a measured one from the Crystallography Open Database", "before_relaxation": {"space_group": "C2/c", "cell": {"a": 6.668, "b": 8.89, "c": 7.152, "beta": 113.36}, "sites": [["Ca", "4e", 0, 0.3372, 0.25], ["Sn", "4a", 0, 0, 0], ["Si", "4e", 0, 0.6815, 0.25], ["O", "4e", 0, 0.087, 0.25], ["O", "8f", 0.112, 0.2116, 0.63], ["O", "8f", 0.176, 0.4321, 0.9147]]}}, "values": {"volume_Å3_per_atom": 12.25, "density_g_per_cm3": 4.52, "formation_energy_eV_per_atom": -2.582, "band_gap_eV": 3.45, "least_direct_gap_eV": 3.49, "magnetic_order": "none"}, "measured": ["Measured at an unlisted temperature: a = 6.668 Å, b = 8.890 Å, c = 7.152 Å and β = 113.36° (Rath et al., American Mineralogist 88, 293, 2003; COD 9002892). The relaxed volume is 0.7% larger. In the measured cell, the relaxed fractional coordinates put every atom within 0.03 Å of its measured place."], "notes_on_the_results": {"notes": ["Relaxed CaSnSiO₅: space group C2/c, 16 atoms in the primitive cell, 12.25 Å³ per atom, 4.52 g/cm³", "Neighbours: Ca has 9 O (5 at 2.21 to 2.43, 2 at 2.75 and 2 at 3.18 Å) and 1 Si at 3.06 Å [4 more O at 3.75 to 3.86 Å]. Sn has 6 O (2 at 1.96, 2 at 2.10 and 2 at 2.11 Å) [SnO₆ octahedron, angles 84 to 96°]. Si has 4 O at 1.65 Å [SiO₄ tetrahedron, angles 103 to 113°]. O1 has 2 Sn at 1.96 Å (132° apart) and 1 Ca at 2.21 Å. O2 has 1 Si at 1.65 Å, 1 Sn at 2.11 Å (Si–O–Sn 126°) and 2 Ca at 2.43 and 2.75 Å. O3 has 1 Si at 1.65 Å, 1 Sn at 2.10 Å (Si–O–Sn 138°) and 2 Ca at 2.40 and 3.18 Å. The shortest Sn–Si distance is 3.36 Å, Ca–Sn 3.42 Å, Sn–Sn 3.58 Å and Si–Si 4.00 Å.", "Formation energy: −2.582 eV per atom, from fcc Ca (space group Fm-3m), white Sn (space group I4_1/amd; PBEsol puts this form 26 meV per atom lower than grey Sn), Si (space group Fd-3m) and O₂ molecules.", "Magnetism: no moments survive from a start with parallel spins.", "Band gap (PBEsol): 3.45 eV, indirect, from the zone-boundary point k = (0.5, 0.5, 0) to Γ. The least direct gap is 3.49 eV, at Γ. Here k is in the reciprocal axes of the conventional cell."]}, "run_times": {"this_calculation": ["PBEsol single point, 2 runs (16 atoms): 8 s (48 k-points, spin-polarised) and 12 s (245 k-points) on 4 vCPUs (AMD EPYC).", "PBEsol relaxation (16 atoms, 48 k-points, 6 steps): 8 s on 4 vCPUs (AMD EPYC).", "PBEsol single point with band energies, 2 runs (16 atoms, 48 k-points): 6 s (bands at 13 k-points) and 10 s (bands at 108 k-points) on 4 vCPUs (AMD EPYC).", "Together these used 2.9 vCPU-minutes."]}}